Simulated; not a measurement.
{"formula": "Ag2HfF6", "space_group": "P2_1/c", "property": "orbital make-up of the electronic states", "method": {"name": "r²SCAN, with Löwdin's projections of the states", "program": "our DFT code", "known_error": "In our tests on 61 crystals, our DFT code and VASP agreed within 0.05 eV on a centre and 1 point on a share nine times in ten, but another choice of orbitals often changes a share by 10 to 60% of itself, and typically moves a centre by 0.1 eV, or by 0.3 for an early metal's d and 0.7 for a metal's p."}, "notes": ["Our DFT code projects the states on free atoms' orbitals, made orthogonal by Löwdin's method, and our own script averages over energy, so counts and shares are approximate.", "A shell's centre is the mean energy of the middle 80% of its filled states, over all its element's atoms, and its marks are the means around their 10% and 90% points. Its count includes its share of the bonds, so a formally empty shell has one too.", "What a shell has below the lowest energy that is counted, as in the 2s bands of N, O and F, is left out, so its count can be short.", "Energies are from the valence-band top, and states are counted down to −12 eV. A shell may have gaps between its marks, so its centre is a mean and needn't be a level. Weight in a distant band can pull a mark far out, and the centre too.", "The shares of the highest filled and the lowest empty state are means over any states that are degenerate with them. Those within 0.3 eV can differ, since a flatter band nearby can outweigh that state.", "These states are calculated without spin–orbit coupling, which would split Hf 5d.", "The remaining notes are on the crystal's structure and ground state.", "r²SCAN puts Cu's and Ag's filled d levels too high, so such a compound's gap is typically 1 to 2 eV too narrow, and can close."], "caution": "Some of these results are doubtful; see the notes after them.", "values": {"filled_shells": {"Ag 4d": {"electrons_per_atom": 10.0, "centre_eV": -0.6, "lower_mark_eV": -1.9, "upper_mark_eV": -0.2}, "Hf 5d": {"electrons_per_atom": 1.5, "centre_eV": -4.93, "lower_mark_eV": -5.4, "upper_mark_eV": -4.0}, "F 2p": {"electrons_per_atom": 5.6, "centre_eV": -3.94, "lower_mark_eV": -5.2, "upper_mark_eV": -2.7}}, "shares_within_0.3_eV_of_the_valence_band_top_percent": {"Ag 4d": 84, "F 2p": 15, "the rest": 1}, "shares_within_0.3_eV_of_the_conduction_band_bottom_percent": {"F 2p": 3, "the rest": 97}, "shares_of_the_highest_filled_state_percent": {"Ag 4d": 81, "F 2p": 18, "the rest": 1}, "shares_of_the_lowest_empty_state_percent": {"F 2p": 1, "the rest": 98}}, "structure": {"cell": {"a": 5.906, "b": 6.04, "c": 9.675, "beta": 118.43}, "sites": [["Ag", "4e", 0.322, 0.0718, 0.7688], ["Hf", "2a", 0, 0, 0], ["F", "4e", 0.0385, 0.1036, 0.2067], ["F", "4e", 0.2427, 0.7478, 0.1069], ["F", "4e", 0.3122, 0.1788, 0.04]], "relaxed_in": "r²SCAN", "starting_structure": "a calculated one from the Open Quantum Materials Database"}, "ground_state": {"method": "r²SCAN", "program": "our DFT code", "energy_above_hull_meV_per_atom": 74, "magnetic_order": "none"}, "notes_on_the_results": {"notes": ["The rest of the states lies in shells that aren't named, such as most elements' outer s, or in no orbital, as between the atoms. At the conduction-band bottom it is so large that the named shells are a poor description. Most metals' empty p shells aren't projected on, so their neighbours' counts and shares take in part of that weight.", "The remaining notes are on the crystal's structure and ground state.", "The crystal's relaxation moved far from the starting structure.", "The crystal lies 74 meV per atom above another structure of this formula, one built by analogy with a form of K₂HfF₆, in space group C2/c."]}, "run_times": {"this_property": ["Our DFT code, r²SCAN single point with density of states (18 atoms, 60 k-points, 630-point k-mesh for the density of states): 45 s on 16 vCPUs (Intel Xeon)."]}}